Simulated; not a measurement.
{"series": "on bare Pd(111): HY dissociates at a bond to H", "what_changes": "the molecule HY", "about": "These values are gathered from the members' own records, and the series may have further members that aren't given here. A pair of members is compared in the methods that have both. The methods disagree on it if two put it in opposite orders, each by more than any stated margin, and it's otherwise too close to tell if one is within that margin. Signs are counted likewise. A percentage is null where the mean size is within the margin. Agreement between methods doesn't show that they're right.", "quantities": [{"quantity": "the barrier from the lowest earlier minimum on the surface to the saddle, in eV", "methods_and_checks": ["Plane-wave PAW DFT on slabs in the DFT code, with no zero-point terms. A learned potential proposed the structures, r²SCAN+rVV10 converged them, and any other method is a single point on those. This sort of step missed our check against measurements. Against 10 barriers from the gas to the dissociation of H₂, CH₄ and NH₃ on elemental metals, derived from experiments, r²SCAN+rVV10 was off by 0.34 eV on average (55% of their mean size), and too low in 9. Of 24 differences over 0.3 eV between those cases, r²SCAN+rVV10 had the right sign in 24, and was off by 0.26 eV (35%) on average. Most of the references are for a rigid face, where ours relaxes. That of H₂ on Ru is on the way in from the gas, where ours is a later saddle. No precursor was checked. The methods' agreement is therefore also counted without them."], "members": [{"member": "H₂", "note": "Its own record lists a doubt.", "r²SCAN+rVV10": 0.04, "rev-vdW-DF2": 0.03, "RPBE": 0.05}, {"member": "H₂O", "note": "Its own record lists a doubt.", "r²SCAN+rVV10": 1.19, "rev-vdW-DF2": 1.08, "RPBE": 1.21}, {"member": "NH₃", "note": "Its own record lists a doubt.", "r²SCAN+rVV10": 1.6, "rev-vdW-DF2": 1.5, "RPBE": 1.61}, {"member": "N₂H₄", "note": "Its own record lists a doubt.", "r²SCAN+rVV10": 1.05, "rev-vdW-DF2": 0.91, "RPBE": 1.01}], "agreement": {"margin": 0.03, "rev-vdW-DF2 against r²SCAN+rVV10": {"on_each_member's_sign": {"agree": 3, "disagree": 0, "too_close_to_tell": 1}, "on_each_pair's_order": {"agree": 6, "disagree": 0}, "mean_difference": -0.09, "mean_absolute_difference_as_percent_of_the_mean_size": 9.3, "mean_absolute_difference_in_changes_between_members_as_percent_of_their_mean_size": 8.3}, "RPBE against r²SCAN+rVV10": {"on_each_member's_sign": {"agree": 4, "disagree": 0}, "on_each_pair's_order": {"agree": 6, "disagree": 0}, "mean_difference": 0.0, "mean_absolute_difference_as_percent_of_the_mean_size": 2.1, "mean_absolute_difference_in_changes_between_members_as_percent_of_their_mean_size": 3.7}}}, {"quantity": "the largest rise on the whole way from the reactants to the products, any desorption included, in eV", "methods_and_checks": ["Plane-wave PAW DFT on slabs in the DFT code, with no zero-point terms. A learned potential proposed the structures, r²SCAN+rVV10 converged them, and any other method is a single point on those. This sort of step missed our check against measurements. Against 10 barriers from the gas to the dissociation of H₂, CH₄ and NH₃ on elemental metals, derived from experiments, r²SCAN+rVV10 was off by 0.34 eV on average (55% of their mean size), and too low in 9. Of 24 differences over 0.3 eV between those cases, r²SCAN+rVV10 had the right sign in 24, and was off by 0.26 eV (35%) on average. Most of the references are for a rigid face, where ours relaxes. That of H₂ on Ru is on the way in from the gas, where ours is a later saddle. No precursor was checked. The methods' agreement is therefore also counted without them."], "members": [{"member": "H₂", "note": "Its own record lists a doubt.", "r²SCAN+rVV10": 0.04, "rev-vdW-DF2": 0.03, "RPBE": 0.09}, {"member": "H₂O", "note": "Its own record lists a doubt.", "r²SCAN+rVV10": 1.19, "rev-vdW-DF2": 1.08, "RPBE": 1.21}, {"member": "NH₃", "note": "Its own record lists a doubt.", "r²SCAN+rVV10": 1.6, "rev-vdW-DF2": 1.5, "RPBE": 1.61}, {"member": "N₂H₄", "note": "Its own record lists a doubt.", "r²SCAN+rVV10": 1.05, "rev-vdW-DF2": 0.91, "RPBE": 1.01}], "agreement": {"margin": 0.03, "rev-vdW-DF2 against r²SCAN+rVV10": {"on_each_member's_sign": {"agree": 3, "disagree": 0, "too_close_to_tell": 1}, "on_each_pair's_order": {"agree": 6, "disagree": 0}, "mean_difference": -0.09, "mean_absolute_difference_as_percent_of_the_mean_size": 9.3, "mean_absolute_difference_in_changes_between_members_as_percent_of_their_mean_size": 8.3}, "RPBE against r²SCAN+rVV10": {"on_each_member's_sign": {"agree": 4, "disagree": 0}, "on_each_pair's_order": {"agree": 6, "disagree": 0}, "mean_difference": 0.01, "mean_absolute_difference_as_percent_of_the_mean_size": 3.1, "mean_absolute_difference_in_changes_between_members_as_percent_of_their_mean_size": 5.8}}}, {"quantity": "the saddle's energy from the gas, in eV", "methods_and_checks": ["Plane-wave PAW DFT on slabs in the DFT code, with no zero-point terms. A learned potential proposed the structures, r²SCAN+rVV10 converged them, and any other method is a single point on those. This sort of step missed our check against measurements. Against 10 barriers from the gas to the dissociation of H₂, CH₄ and NH₃ on elemental metals, derived from experiments, r²SCAN+rVV10 was off by 0.34 eV on average (55% of their mean size), and too low in 9. Of 24 differences over 0.3 eV between those cases, r²SCAN+rVV10 had the right sign in 24, and was off by 0.26 eV (35%) on average. Most of the references are for a rigid face, where ours relaxes. That of H₂ on Ru is on the way in from the gas, where ours is a later saddle. No precursor was checked. The methods' agreement is therefore also counted without them."], "members": [{"member": "H₂", "note": "Its own record lists a doubt.", "r²SCAN+rVV10": -0.32, "rev-vdW-DF2": -0.2, "RPBE": 0.09}, {"member": "H₂O", "note": "Its own record lists a doubt.", "r²SCAN+rVV10": 0.67, "rev-vdW-DF2": 0.69, "RPBE": 1.22}, {"member": "NH₃", "note": "Its own record lists a doubt.", "r²SCAN+rVV10": 0.55, "rev-vdW-DF2": 0.52, "RPBE": 1.17}, {"member": "N₂H₄", "note": "Its own record lists a doubt.", "r²SCAN+rVV10": -0.27, "rev-vdW-DF2": -0.27, "RPBE": 0.75}], "agreement": {"margin": 0.03, "rev-vdW-DF2 against r²SCAN+rVV10": {"on_each_member's_sign": {"agree": 4, "disagree": 0}, "on_each_pair's_order": {"agree": 5, "disagree": 1}, "mean_difference": 0.0275, "mean_absolute_difference_as_percent_of_the_mean_size": 9.4, "mean_absolute_difference_in_changes_between_members_as_percent_of_their_mean_size": 12.4}, "RPBE against r²SCAN+rVV10": {"on_each_member's_sign": {"agree": 2, "disagree": 2}, "on_each_pair's_order": {"agree": 6, "disagree": 0}, "mean_difference": 0.65, "mean_absolute_difference_as_percent_of_the_mean_size": 143.6, "mean_absolute_difference_in_changes_between_members_as_percent_of_their_mean_size": 50.1}}}, {"quantity": "the adsorption energy, in eV", "methods_and_checks": ["Plane-wave PAW DFT on slabs in the DFT code, with no zero-point terms. A learned potential proposed the structures, r²SCAN+rVV10 converged them, and any other method is a single point on those. This sort of step missed our check against measurements. Against 10 barriers from the gas to the dissociation of H₂, CH₄ and NH₃ on elemental metals, derived from experiments, r²SCAN+rVV10 was off by 0.34 eV on average (55% of their mean size), and too low in 9. Of 24 differences over 0.3 eV between those cases, r²SCAN+rVV10 had the right sign in 24, and was off by 0.26 eV (35%) on average. Most of the references are for a rigid face, where ours relaxes. That of H₂ on Ru is on the way in from the gas, where ours is a later saddle. No precursor was checked. The methods' agreement is therefore also counted without them."], "members": [{"member": "H₂", "note": "Its own record lists a doubt.", "r²SCAN+rVV10": -0.36, "rev-vdW-DF2": -0.24, "RPBE": 0.04}, {"member": "H₂O", "note": "Its own record lists a doubt.", "r²SCAN+rVV10": -0.53, "rev-vdW-DF2": -0.39, "RPBE": 0.01}, {"member": "NH₃", "note": "Its own record lists a doubt.", "r²SCAN+rVV10": -1.05, "rev-vdW-DF2": -0.98, "RPBE": -0.43}, {"member": "N₂H₄", "note": "Its own record lists a doubt.", "r²SCAN+rVV10": -1.32, "rev-vdW-DF2": -1.18, "RPBE": -0.25}], "agreement": {"margin": 0.03, "rev-vdW-DF2 against r²SCAN+rVV10": {"on_each_member's_sign": {"agree": 4, "disagree": 0}, "on_each_pair's_order": {"agree": 6, "disagree": 0}, "mean_difference": 0.118, "mean_absolute_difference_as_percent_of_the_mean_size": 14.4, "mean_absolute_difference_in_changes_between_members_as_percent_of_their_mean_size": 6.8}, "RPBE against r²SCAN+rVV10": {"on_each_member's_sign": {"agree": 2, "disagree": 1, "too_close_to_tell": 1}, "on_each_pair's_order": {"agree": 4, "disagree": 1, "too_close_to_tell": 1}, "mean_difference": 0.658, "mean_absolute_difference_as_percent_of_the_mean_size": 80.7, "mean_absolute_difference_in_changes_between_members_as_percent_of_their_mean_size": 61.5}}}, {"quantity": "the reaction energy, in eV", "methods_and_checks": ["Plane-wave PAW DFT on slabs in the DFT code, with no zero-point terms. A learned potential proposed the structures, r²SCAN+rVV10 converged them, and any other method is a single point on those. This sort of step missed our check against measurements. Against 10 barriers from the gas to the dissociation of H₂, CH₄ and NH₃ on elemental metals, derived from experiments, r²SCAN+rVV10 was off by 0.34 eV on average (55% of their mean size), and too low in 9. Of 24 differences over 0.3 eV between those cases, r²SCAN+rVV10 had the right sign in 24, and was off by 0.26 eV (35%) on average. Most of the references are for a rigid face, where ours relaxes. That of H₂ on Ru is on the way in from the gas, where ours is a later saddle. No precursor was checked. The methods' agreement is therefore also counted without them."], "members": [{"member": "H₂", "note": "Its own record lists a doubt.", "r²SCAN+rVV10": -1.27, "rev-vdW-DF2": -1.12, "RPBE": -0.8}, {"member": "H₂O", "note": "Its own record lists a doubt. In RPBE another of its products lies lower.", "r²SCAN+rVV10": -0.29, "rev-vdW-DF2": -0.04, "RPBE": 0.7}, {"member": "NH₃", "note": "Its own record lists a doubt.", "r²SCAN+rVV10": -0.64, "rev-vdW-DF2": -0.58, "RPBE": 0.19}, {"member": "N₂H₄", "note": "Its own record lists a doubt. In RPBE another of its products lies lower.", "r²SCAN+rVV10": -1.37, "rev-vdW-DF2": -1.29, "RPBE": -0.15}], "agreement": {"margin": 0.03, "rev-vdW-DF2 against r²SCAN+rVV10": {"on_each_member's_sign": {"agree": 4, "disagree": 0}, "on_each_pair's_order": {"agree": 6, "disagree": 0}, "mean_difference": 0.135, "mean_absolute_difference_as_percent_of_the_mean_size": 15.1, "mean_absolute_difference_in_changes_between_members_as_percent_of_their_mean_size": 16.5}, "RPBE against r²SCAN+rVV10": {"on_each_member's_sign": {"agree": 2, "disagree": 2}, "on_each_pair's_order": {"agree": 5, "disagree": 1}, "mean_difference": 0.878, "mean_absolute_difference_as_percent_of_the_mean_size": 98.3, "mean_absolute_difference_in_changes_between_members_as_percent_of_their_mean_size": 62.3}}}]}